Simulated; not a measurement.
{"formula": "KAuSe", "space_group": "Cmcm", "property": "point defect", "of": {"defect": "As on Se's site"}, "method": {"name": "r²SCAN+rVV10 supercell at one k-point, searched from several starting structures in PBEsol, corrected for its size, and set against HSE06's band edges", "program": "VASP 6.6.1, with our DFT code for the band edges and the permittivity, our DFT code for the search for higher spins, and pydefect 0.10.1 for the correction", "known_error": "Twenty-four acceptors' levels were 0.26 eV from measured ones on average, and mostly too deep; formation energies were 0.5 eV off for Schottky and Frenkel pairs, nearly all in halides, and a like calculation of neutral oxygen vacancies was 0.8 eV off."}, "notes": ["Charges from +1 to −1 were calculated, in a supercell of 48 atoms whose images lie 12.3 Å apart. There, at one mean-value k-point, away from Γ, VASP relaxed eight defect structures with PBEsol, and then, with r²SCAN+rVV10, the best at each charge that the defect held. A relaxation stops, often at its first step in the second functional, once it is predicted to gain under 4 meV more in the first or 8 meV in the second, and that gain is counted. One that runs out of steps may have up to 50 meV left. The size correction (after Kumagai and Oba) uses a static permittivity of 5.5 to 10.7 by axis.", "The remaining notes are on the crystal's structure and ground state.", "The gap in r²SCAN+rVV10 is typically 20 to 30% too narrow, by our tests.", "With spin–orbit coupling a gap in r²SCAN+rVV10 is usually too narrow, so it needn't be nearer the real one than the gap without."], "caution": "Some of these results are doubtful; see the notes after them.", "values": {"host_band_gap_eV": 2.74, "stable_charges": null, "transition_levels": [{"charges": "+1/0", "above_valence_band_eV": null, "below_conduction_band_eV": null}, {"charges": "0/-1", "above_valence_band_eV": 1.4, "below_conduction_band_eV": 1.34}], "formation_energy_with_fermi_level_at_valence_band_top_eV": {"+1": null, "0": 1.08, "-1": 2.48}, "formation_energy_with_fermi_level_in_mid_gap_eV": 1.08, "growth_for_these_energies": {"favours_the_defect": "most", "chemical_potentials_from_elements_at_0_K_eV": {"As": -0.28, "Se": -0.66}, "in_equilibrium_with": ["elemental Au", "solid K₃AuSe₂ from the Materials Project", "solid K₃AsSe₃ from the Materials Project"]}, "unpaired_electrons": {"+1": null, "0": 1, "-1": 0}, "capture_of_a_carrier": {"charge_before": -1, "captures": "hole", "zero_phonon_line_eV": 1.4, "relaxation_energy_eV": 0.26, "mean_phonon_energy_meV": 18, "huang_rhys_factor": null, "classical_barrier_to_nonradiative_capture_eV": null, "emission_peak_if_radiative_eV": 1.14, "emission_width_at_300_K_eV": 0.28}}, "structure": {"cell": {"a": 6.413, "b": 8.099, "c": 6.593}, "sites": [["K", "4c", 0, 0.3641, 0.25], ["Au", "4a", 0, 0, 0], ["Se", "4c", 0, 0.7785, 0.25]], "relaxed_in": "r²SCAN+rVV10", "starting_structure": "a measured one from the Crystallography Open Database"}, "ground_state": {"method": "r²SCAN+rVV10", "program": "our DFT code", "energy_above_hull_meV_per_atom": 0, "magnetic_order": "none"}, "notes_on_the_results": {"notes": ["Aligned by the mean electrostatic potential, HSE06's valence-band top lies 0.38 eV below r²SCAN+rVV10's, and its conduction-band bottom 0.18 eV above r²SCAN+rVV10's, whose gap is 2.18 eV with the supercell's settings. These values leave out spin–orbit coupling, which narrows the ground state's gap by 0.12 eV. Unless it is said below, a deep level stays put while those edges move, so its depth changes by that edge's shift.", "At a charge of −1, it has 2 Au at 2.43 Å and 5 K at 3.26 to 3.41 Å, where Se had 2 Au at 2.44 Å and 5 K at 3.28 to 3.49 Å. At a charge of 0, with one unpaired electron and 54% of the atoms' spin on one As, it has 2 Au at 2.41 Å and 3 K at 3.33 to 3.37 Å, where Se had 2 Au at 2.44 Å and 3 K at 3.28 to 3.36 Å. At a charge of +1, it has 2 Au at 2.39 Å and 3 K at 3.39 Å, where Se had 2 Au at 2.44 Å and 3 K at 3.28 to 3.36 Å.", "Where a closed shell's last filled and first empty orbitals lay close in energy and were at least partly localised, our DFT code relaxed it in r²SCAN+rVV10 both without spin and as a triplet. For the charge of +1, where they lay 0.15 eV apart, the triplet lies 0.36 eV higher than the closed shell once the spread carriers have moved with the band edges (0.02 eV lower before). So the spin at +1 is unsure in r²SCAN+rVV10. No state with opposed spins and no net moment was sought.", "At a charge of −1 the defect can capture a hole from the valence-band top, which frees 1.40 eV. The atoms then move, by 4.5 amu^½ Å in mass-weighted distance, and give 0.26 eV to phonons, so the emission peaks at 1.14 eV. Of that relaxation, 0.15 eV is the correction for the cell's size, mostly for the ions' polarisation beyond it. The motion and its forces are only those within the cell. By the forces that set off that motion, the phonons' mean energy is 18 meV. That makes the band 0.16 eV wide at half its height in the cold, and 0.28 eV at 300 K. The classical barrier to capture and the Huang–Rhys factor are too sensitive to the small forces that were left on the initial structure to be given. Any error in HSE06's gap passes into these energies. Stiff modes rule the phonons' mean energy, so a Huang–Rhys factor made from it would be a lower bound. In our tests in GaN, this method's emission peaks were 0.15 to 0.9 eV too low.", "At a charge of +1 at least one starting structure didn't settle, or rearranged the whole cell, and is left out.", "This method gives each carrier all of its band edge's move from r²SCAN to HSE06, or none of it, though a carrier may really take a part. Carriers that several atoms near the defect share are given none, which may leave the calculated state too low at a charge of +1 and 0. So the energy at a charge of +1 turns on that, and isn't settled. That leaves the list of stable charges and the level (+1/0) unsettled.", "These numbers aren't settled, and are only for information. Counted from the valence-band top, the runs put the level (+1/0) at 0.04 eV.", "With the Fermi level less than 0.26 eV below the conduction-band bottom its energy is below zero, so it would form until it had pushed the Fermi level back.", "Only the nearest neighbours are listed, so longer bonds may be left out. HSE06 often makes so wide a gap too narrow, by a few tenths of an eV or, in the widest, by over 2 eV, so levels may lie further from one edge or both than is given, and one just inside the true gap may be missed. The edges' error also passes into the formation energies of charged states, and of those with a shallow or localised carrier.", "With two or more holes, this defect may have a lower structure than the search found, since the atoms around it can then bond or move in more ways than were tried. So the values that this is likeliest to change aren't given, and the others are for the structures that were found."]}, "run_times": {"this_property": ["Our DFT code, r²SCAN single point, 2 runs (6 atoms): 7 s (60 k-points) and 9 s (216 k-points) on 4 vCPUs (AMD EPYC).", "Our DFT code, r²SCAN single point with band energies, 3 runs (6 atoms, 60 k-points): from 7 s (bands at 16 k-points) to 11 s (bands at 76 k-points) on 4 vCPUs (AMD EPYC), summing to 26 s.", "Our DFT code, HSE06 single point with band energies (6 atoms, 64 k-points, bands at 3 k-points): 45 s on 16 vCPUs (AMD EPYC).", "Our DFT code, r²SCAN single point with band energies (6 atoms, 180 k-points, bands at 4 k-points): 11 s on 4 vCPUs (AMD EPYC).", "Our DFT code, r²SCAN DFPT Γ-point phonons, permittivity and Born charges with their ground state (6 atoms, 108 k-points, further k-points of its own for the field's response): 31 s on 16 vCPUs (AMD EPYC).", "pydefect, finite-size charge corrections, 9 runs: 2 to 3 s each on 4 vCPUs, summing to 19 s.", "Our DFT code, r²SCAN+rVV10 relaxation of a supercell's atoms, to compare its spins, 2 runs (48 atoms, 1 k-point): 60 s (2 steps) and 6.3 min (spin-polarised, 3 steps) on 4 vCPUs (Intel Xeon).", "Its runs, timed or not, include those on the perfect crystal, and any on an element, but not those behind its hull of competing phases."]}}